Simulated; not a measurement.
{"formula": "Y10IrAl3", "space_group": "P6_3/mmc", "property": "surface energy and work function", "of": {"face": "(1 0 -1 0)", "termination": "half a plane of Y, with Y at 0.68 Å beneath it as cut"}, "method": {"name": "r²SCAN on a slab", "program": "dft", "known_error": "In our r²SCAN tests, work functions were 0.2 eV too low on average and up to 0.7 (37 faces of 16 crystals), and five elements' mean surface energies within 21% of measurement; compounds' are untested."}, "notes": ["The surface stress is rough: in our test on one face of a metal, it went from 0.8 to 1.9 N/m with the mesh and the thickness.", "The cut leaves half of one plane on each side, and a face that ends in a whole plane can have very different values.", "The cut breaks 19.4 Y–Y (3.51 to 3.65 Å), 15.1 Y–Al (3.06 to 3.52 Å), 4.3 Al–Al (3.27 Å) and 2.2 Y–Ir (3.47 Å) bonds per nm², for the two new faces together.", "The slab is bare and stoichiometric. A learned potential (PET-OMat) chose its cut and starting positions, from which r²SCAN relaxed it. A reconstruction may have been missed, and no other thickness was tried.", "The values leave out spin–orbit coupling."], "structure": {"cell": {"a": 9.643, "c": 9.621}, "sites": [["Y", "2a", 0, 0, 0], ["Y", "6h", 0.541, 0.082, 0.25], ["Y", "12k", 0.2074, 0.4148, 0.0597], ["Ir", "2c", "1/3", "2/3", 0.25], ["Al", "6h", 0.8871, 0.7742, 0.25]], "relaxed_in": "r²SCAN", "starting_structure": "a calculated one from the Materials Cloud three-dimensional crystals database, as copied in the data set Massive Atomic Diversity", "slab": {"atoms": 56, "thickness_A": 16.7, "surface_cell": {"a": 9.64, "b": 9.62, "gamma": 90.0}}}, "values": {"surface_energy_J_per_m2": 1.12, "work_function_eV": 2.94, "tensile_surface_stress_averaged_over_directions_N_per_m": 1.4, "outer_atoms_move_out_from_slab_middle_A": {"Y": 0.06}}, "ground_state": {"method": "r²SCAN", "program": "dft", "energy_above_hull_meV_per_atom": 8, "magnetic_order": "none"}, "notes_on_the_results": {"notes": ["Another cut of this face gives 1.14 J/m², as the mean of its two sides."]}, "run_times": {"this_property": ["The learned potential PET-OMat, first guess at the structure, which DFT may not use (28 atoms): 7 s on 4 vCPUs (Intel Xeon).", "The learned potential PET-OMat, screening and relaxations of candidate slabs, 3 runs (at most 112 atoms): from 76 s (1 face) to 7.2 min (13 faces) on 16 vCPUs, summing to 11 min.", "r²SCAN relaxation in a fixed cell, 7 runs (cell with vacuum): from 91 s (56 atoms, 16 k-points, 6 steps) to 5.4 min (112 atoms, 12 k-points, 8 steps) on 16 vCPUs (AMD EPYC), summing to 20 min.", "r²SCAN single point, 12 runs: from 24 s (28 atoms, 252 k-points) to 4.4 min (112 atoms, 24 k-points, cell with vacuum) on 16 vCPUs (AMD EPYC), summing to 25 min.", "Together these used 15 vCPU-hours.", "These runs were for 7 cuts of its faces together."]}}